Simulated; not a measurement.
{"formula": "Pd2InTe", "space_group": "P2_1/c", "property": "orbital make-up of the electronic states", "method": {"name": "r²SCAN, with Löwdin's projections of the states", "program": "our DFT code", "known_error": "In our tests on 61 crystals, our DFT code and VASP agreed within 0.05 eV on a centre and 1 point on a share nine times in ten, but another choice of orbitals often changes a share by 10 to 60% of itself, and typically moves a centre by 0.1 eV, or by 0.3 for an early metal's d and 0.7 for a metal's p."}, "notes": ["Our DFT code projects the states on free atoms' orbitals, made orthogonal by Löwdin's method, and our own script averages over energy, so counts and shares are approximate.", "A shell's centre is the mean energy of the middle 80% of its filled states, over all its element's atoms, and its marks are the means around their 10% and 90% points. Its count includes its share of the bonds, so a formally empty shell has one too.", "Energies are from the Fermi level, and states are counted down to −12 eV, or −17 for In 5s, In 5p, Te 5s and Te 5p. A shell may have gaps between its marks, so its centre is a mean and needn't be a level. Weight in a distant band can pull a mark far out, and the centre too.", "Densities of states are of both spins, and are converged to about 5%, except beside narrow peaks and in dips. Those at the Fermi level are averaged over about 0.1 eV, so beside a steep edge they take in its tail.", "The rest of the states lies in shells that aren't named, such as most elements' outer s, or in no orbital, as between the atoms. Most metals' empty p shells aren't projected on, so their neighbours' counts and shares take in part of that weight.", "These states are calculated without spin–orbit coupling, which would split In 5p and Te 5p."], "structure": {"cell": {"a": 8.663, "b": 6.623, "c": 5.913, "beta": 98.31}, "sites": [["Pd", "4e", 0.1377, 0.2013, 0.0141], ["Pd", "4e", 0.339, 0.7083, 0.5816], ["In", "4e", 0.1024, 0.6014, 0.8171], ["Te", "4e", 0.36, 0.0705, 0.7677]], "relaxed_in": "r²SCAN", "starting_structure": "a calculated one from the Alexandria database"}, "values": {"filled_shells": {"Pd 4d": {"electrons_per_atom": 9.3, "centre_eV": -3.1, "lower_mark_eV": -4.8, "upper_mark_eV": -1.7}, "In 5s": {"electrons_per_atom": 1.2, "centre_eV": -5.7, "lower_mark_eV": -7.7, "upper_mark_eV": -1.6}, "In 5p": {"electrons_per_atom": 1.8, "centre_eV": -3.3, "lower_mark_eV": -7.2, "upper_mark_eV": -0.7}, "Te 5s": {"electrons_per_atom": 1.8, "centre_eV": -11.85, "lower_mark_eV": -12.7, "upper_mark_eV": -5.8}, "Te 5p": {"electrons_per_atom": 4.1, "centre_eV": -3.66, "lower_mark_eV": -5.9, "upper_mark_eV": -0.7}}, "states_at_the_fermi_level_per_eV_per_atom": 0.28, "mean_states_per_eV_per_atom_in_ranges_from_the_fermi_level": {"−1.5 to 0 eV": 0.5, "−0.3 to 0 eV": 0.29, "0 to 0.3 eV": 0.3, "0 to 1.5 eV": 0.31}, "shares_at_the_fermi_level_percent": {"Pd 4d": 34, "Te 5p": 32, "In 5p": 18, "In 5s": 7, "Te 5s": 2, "the rest": 7}, "states_at_the_fermi_level_per_eV_per_atom_of_its_element": {"Pd 4d": 0.19, "In 5s": 0.082, "In 5p": 0.2, "Te 5s": 0.025, "Te 5p": 0.37}}, "ground_state": {"method": "r²SCAN", "program": "our DFT code", "energy_above_hull_meV_per_atom": 9, "magnetic_order": "none"}, "notes_on_the_results": {"notes": ["Within 1.5 eV of the Fermi level the density of states, per eV and atom and averaged over about 0.1 eV, is highest (0.66) at −1.25 eV. Within 1.5 eV of the Fermi level it is lowest (0.26) at −0.10 eV."]}, "run_times": {"this_property": ["Our DFT code, r²SCAN single point with density of states (16 atoms, 144 k-points, 880-point k-mesh for the density of states): 2.3 min on 16 vCPUs (Intel Xeon)."]}}